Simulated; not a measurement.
{"formula": "NaAsO3NH3", "space_group": "P6_3", "property": "refractive index and optical absorption", "method": {"name": "r²SCAN by independent particles, moved to HSE06's gap, without excitons, local fields, phonons or spin–orbit coupling", "program": "dft", "known_error": "In our tests on 54 crystals with direct gaps over 1.2 eV, it missed the refractive index measured below the gap by 3% on average, while Abbe numbers were about a quarter too high, and absorption near the edge was often only half the measured."}, "notes": ["The remaining notes are on the crystal's structure and ground state.", "The gap in r²SCAN is typically 20 to 30% too narrow, by our tests."], "values": {"refractive_index_at_long_wavelengths": 1.63, "electronic_permittivity": 2.65, "refractive_index_at_589_nm": 1.64, "refractive_index_at_589_nm_by_polarisation": {"across c": 1.67, "along c": 1.59}, "birefringence_at_long_wavelengths": 0.072, "birefringence_at_589_nm": 0.075, "abbe_number": 55, "onset_of_direct_absorption_at_1_per_μm_eV": 6.34, "onset_above_band_gap_eV": 0.42, "onset_of_direct_absorption_at_10_per_μm_eV": 6.73, "direct_absorption_at_589_nm_per_μm": 0, "efficiency_of_an_ideal_solar_cell_0.5_μm_thick_by_direct_absorption_percent": 0.0}, "structure": {"cell": {"a": 5.924, "c": 6.103}, "sites": [["Na", "2a", 0, 0, 0], ["As", "2b", "1/3", "2/3", 0.1853], ["O", "6c", 0.1279, 0.3562, 0.2488], ["N", "2b", "1/3", "2/3", 0.8714], ["H", "6c", 0.1634, 0.6605, 0.8155]], "relaxed_in": "r²SCAN", "starting_structure": "a calculated one from the Open Quantum Materials Database"}, "ground_state": {"method": "r²SCAN", "program": "dft", "energy_above_hull_meV_per_atom": 34, "magnetic_order": "none"}, "notes_on_the_results": {"notes": ["Every transition is moved up by 1.23 eV, which makes the least direct gap 5.98 eV, as in HSE06. The band gap in HSE06 is 5.92 eV, and without phonons nothing is absorbed between the two.", "The transition across r²SCAN's least direct gap, at Γ, is weak: its Kane energy 2|p|²/m is 0.18 eV, as a mean over polarisations (0.00 across c and 0.54 along c). The first transition at that point whose mean Kane energy is 1 eV or more lies 0.35 eV higher.", "Direct absorption that is under 1 per μm, but can still matter in a thick piece, begins at the least direct gap of 5.98 eV.", "Some polarisation reaches 1 per μm at 6.34 eV, and at 6.47 eV all of them do, a spread of 0.14 eV. By axis, it is first reached at 6.34 eV across c and 6.47 eV along c.", "Up to 13 eV, the mean ε₂, smoothed by 0.1 eV, has peaks of 2.1 at 8.0 eV and 4.3 at 10.6 eV.", "The onsets share the error of HSE06's gap. In our tests on crystals other than halides to which it gave 4 to 6 eV, HSE06 missed 14 measured band gaps by 0.4 eV on average, nearly always too narrow, and 28 edges of absorption by as much, either way."]}, "run_times": {"this_property": ["HSE06 single point with band energies (18 atoms, 48 k-points, bands at 5 k-points): 26 s on 16 vCPUs (Intel Xeon).", "r²SCAN single point with independent-particle optics (18 atoms, 5×5×5 k-mesh, 95 bands, k·p interpolation between the k-points): 37 s on 4 vCPUs (Intel Xeon).", "r²SCAN single point with independent-particle optics (18 atoms, 5×5×5 k-mesh, 1 k-point for the optics, 31 empty bands): 15 s on 4 vCPUs (Intel Xeon).", "Together these used 10 vCPU-minutes."]}}